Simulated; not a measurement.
{"formula": "Cu4O3", "space_group": "I4_1/amd", "property": "relaxed structure and ground state", "method": {"name": "r²SCAN", "program": "dft", "in_general": "The crystal is relaxed with density functional theory in a plane-wave PAW code, using r²SCAN, a meta-GGA functional, with spin. DFT starts from a learned potential's guess (PET-MAD or PET-OMat) where that lies near the starting structure, and from the starting structure too where the guess goes far. A few collinear magnetic orders are tried wherever a moment survives, and the relaxation keeps the starting symmetry unless such an order lowers it. All this is at 0 K, for perfectly ordered crystals, without zero-point energy, spin–orbit coupling, a Hubbard U or long-range dispersion forces.", "caveats": ["r²SCAN binds monovalent Cu in oxides too weakly against divalent Cu and the metal, by about 0.1 eV for each Cu atom in our test against measurement. So it makes Cu₂O unstable against CuO and Cu, though the real one is stable."]}, "notes": ["r²SCAN binds monovalent Cu in oxides too weakly against divalent Cu and the metal, by about 0.1 eV for each Cu atom in our test against measurement. So it makes Cu₂O unstable against CuO and Cu, though the real one is stable."], "values": {"volume_Å3_per_atom": 11.83, "density_g_per_cm3": 6.06, "formation_energy_eV_per_atom": -0.647, "cohesive_energy_eV_per_atom": 4.09, "band_gap_eV": 0.6, "least_direct_gap_eV": 0.72, "magnetic_order": "antiferromagnetic", "net_spin_moment_μB_per_formula_unit": 0.0, "largest_atomic_spin_moment_μB": 0.57}, "structure": {"origin_choice": 2, "cell": {"a": 5.799, "c": 9.846}, "sites": [["Cu", "8c", 0, 0, 0], ["Cu", "8d", 0, 0, 0.5], ["O", "4a", 0, 0.75, 0.125], ["O", "8e", 0, 0.25, 0.1366]], "relaxed_in": "r²SCAN", "starting_structure": "a measured one from the Crystallography Open Database", "before_relaxation": {"space_group": "I4_1/amd", "origin_choice": 2, "cell": {"a": 5.837, "c": 9.932}, "sites": [["Cu", "8c", 0, 0, 0], ["Cu", "8d", 0, 0, 0.5], ["O", "4a", 0, 0.75, 0.125], ["O", "8e", 0, 0.25, 0.1327]]}}, "measured": ["Measured at an unlisted temperature: a = 5.837 Å and c = 9.932 Å (O’Keeffe and Bovin, American Mineralogist 63, 180, 1978; COD 9000603). The relaxed volume is 2.1% smaller. In the measured cell, the relaxed fractional coordinates put every atom within 0.04 Å of its measured place."], "notes_on_the_results": {"notes": ["Relaxed Cu₄O₃: space group I4_1/amd, 14 atoms in the primitive cell, 11.83 Å³ per atom, 6.06 g/cm³", "Neighbours: Cu1 has 4 O (2 at 1.90 and 2 at 1.98 Å) and 4 Cu at 2.90 Å [CuO₄ square, angles 83 to 97°]. Cu2 has 2 O at 1.83 Å (180° apart) and 4 Cu at 2.90 Å. O1 has 4 Cu at 1.90 Å. O2 has 4 Cu (2 at 1.83 and 2 at 1.98 Å).", "Formation energy: −0.647 eV per atom, from fcc Cu (space group Fm-3m) and O₂ molecules.", "Magnetism: antiferromagnetic, with no net moment. Spins are opposed in half of the Cu1–Cu1 pairs at 2.90 Å and in 3/4 at 3.20 Å. The moments within atomic spheres, whose radii are about 0.4 of each atom's shortest bond and so grow with it, are Cu1 ±0.57; O2 ±0.15 and 0.00 μB.", "This is the lowest state found from nine collinear starts. On the structure relaxed from parallel spins, rougher runs with fewer k-points give the states these energies in meV per magnetic atom, by the share of Cu1–Cu1 pairs that are opposed: this order (half at 2.90 Å, 3/4 at 3.20 Å and half at 5.71 Å), −28; half at 2.90 Å, 1/4 at 3.20 Å and half at 5.71 Å, −22; all at 2.90 Å, half at 3.20 Å and all at 5.71 Å, −19.2; all at 2.90 Å, half at 3.20 Å and none at 5.71 Å, −16.0; parallel, 0. With each relaxed and with the full k-points, this state lies 30 meV per magnetic atom below parallel spins. The list leaves out further states, from −15.4 up. In the list, the state at 0 is a metal. The atoms that count as magnetic here are half of the Cu.", "This order strains the crystal by up to 0.4% and shifts atoms by up to 0.02 Å, which is averaged out in the structure above.", "Band gap (r²SCAN): 0.60 eV, indirect. The least direct gap is 0.72 eV. That is in the zone of the magnetic cell, which is twice as large as the crystal's primitive cell and folds its bands."]}, "run_times": {"this_calculation": ["r²SCAN single point, 9 runs: from 10 s (14 atoms, 200 k-points, spin-polarised, light settings) to 2.3 min (28 atoms, 100 k-points, spin-polarised, light settings) on 4 vCPUs, summing to 6.6 min.", "r²SCAN single point, 5 runs (spin-polarised): from 12 s (14 atoms, 200 k-points, light settings) to 23 s (28 atoms, 108 k-points, light settings) on 16 vCPUs, summing to 86 s.", "r²SCAN relaxation, 2 runs (spin-polarised): 11 s (14 atoms, 245 k-points, 6 steps) and 20 s (28 atoms, 60 k-points, 4 steps) on 16 vCPUs (AMD EPYC).", "r²SCAN single point with band energies, 3 runs (28 atoms, 128 k-points, spin-polarised): from 34 s (bands at 7 k-points) to 93 s (bands at 102 k-points) on 16 vCPUs, summing to 2.7 min.", "Together these used 1.7 vCPU-hours."]}}